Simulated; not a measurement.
{"formula": "Ga2O3", "space_group": "C2/m", "property": "point defect", "of": {"defect": "P on Ga's site", "site": ["Ga", "4i", 0.0905, 0, 0.2948]}, "method": {"name": "r²SCAN supercell at one k-point, searched from several starting structures in PBEsol, corrected for its size, and set against HSE06's band edges, with the energies of the states that are stable or nearly so from a larger supercell of 160 atoms", "program": "VASP 6.6.1, with our DFT code for the band edges and the permittivity, and pydefect 0.10.1 for the correction", "known_error": "This sort of defect wasn't checked systematically, but donors' levels deeper than 0.1 eV were 0.4 eV from measured ones on average, and anion vacancies' 0.6 eV; formation energies were 0.5 eV off for Schottky and Frenkel pairs, nearly all in halides, and a like calculation of neutral oxygen vacancies was 0.8 eV off; those tests had no larger supercell."}, "notes": ["Only the nearest neighbours are listed, so longer bonds may be left out. An element's sites are numbered in the order in which the structure lists them. HSE06 often makes so wide a gap too narrow, by a few tenths of an eV or, in the widest, by over 2 eV, so levels may lie further from one edge or both than is given, and one just inside the true gap may be missed. The edges' error also passes into the formation energies of charged states, and of those with a shallow or localised carrier.", "The remaining notes are on the crystal's structure and ground state.", "The gap in r²SCAN is typically 20 to 30% too narrow, by our tests."], "caution": "Some of these results are doubtful; see the notes after them.", "structure": {"cell": {"a": 12.255, "b": 3.039, "c": 5.808, "beta": 103.81}, "sites": [["Ga", "4i", 0.0905, 0, 0.2948], ["Ga", "4i", 0.3413, 0, 0.1855], ["O", "4i", 0.1642, 0, 0.6092], ["O", "4i", 0.1733, 0, 0.0635], ["O", "4i", 0.4963, 0, 0.7562]], "relaxed_in": "r²SCAN", "starting_structure": "a measured one from the Crystallography Open Database"}, "values": {"host_band_gap_eV": 4.18, "stable_charges": [2, 1, 0], "further_charges_may_be_stable": true, "transition_levels": [{"charges": "+2/+1", "above_valence_band_eV": 4.06, "below_conduction_band_eV": 0.12, "kind": "shallow donor"}, {"charges": "+1/0", "above_valence_band_eV": 4.15, "below_conduction_band_eV": 0.03, "kind": "shallow donor"}], "formation_energy_with_fermi_level_at_valence_band_top_eV": {"+2": -5.75, "+1": -1.69, "0": 2.46}, "formation_energy_with_fermi_level_in_mid_gap_eV": -1.57, "growth_for_these_energies": {"favours_the_defect": "most", "chemical_potentials_from_elements_at_0_K_eV": {"P": -0.65, "Ga": -0.4}, "in_equilibrium_with": ["solid GaP from the Materials Project", "solid Ga₃O₃(PO₄) from the Materials Project"]}}, "ground_state": {"method": "r²SCAN", "program": "our DFT code", "energy_above_hull_meV_per_atom": 0, "magnetic_order": "none"}, "notes_on_the_results": {"notes": ["Charges from +2 to 0 were calculated, in a supercell of 80 atoms whose images lie 9.5 Å apart. There, at one mean-value k-point, away from Γ, VASP relaxed 30 defect structures with PBEsol, and then, with r²SCAN, the best at each charge that the defect held. A relaxation stops, often at its first step in the second functional, once it is predicted to gain under 4 meV more in the first or 8 meV in the second, and that gain is counted. One that runs out of steps may have up to 50 meV left. The size correction (after Kumagai and Oba) uses a static permittivity of 10.0 to 12.4 by axis. Each of two sites of Ga had its own search through the charges. The numbers here are for the site Ga1, on which the defect costs least in r²SCAN, to within 0.05 eV, at a charge of +2.", "Aligned by the mean electrostatic potential, HSE06's valence-band top lies 0.85 eV below r²SCAN's, and its conduction-band bottom 0.33 eV above r²SCAN's, whose gap is 3.00 eV with the supercell's settings. Unless it is said below, a deep level stays put while those edges move, so its depth changes by that edge's shift.", "With r²SCAN, VASP also relaxed the states that are stable or nearly so in a larger supercell, of 160 atoms whose images lie 12.2 Å apart, and corrected them likewise. That changed their energies by +0.04 eV at +2. The results include those changes, while the structures and any other state's energy are the first cell's. Counting from the valence-band top, the first cell alone gave (+2/+1) shallow, about 0.12 eV from the conduction-band bottom by a hydrogen-like model; (+1/0) shallow, about 0.03 eV from the conduction-band bottom by a hydrogen-like model.", "The level (+2/+1) is shallow: no deeper state of its electron was found by a search that began in PBEsol, and a hydrogen-like model with a calculated band mass of 0.26 free-electron masses binds it by roughly 0.12 eV. The level (+1/0) is shallow: no deeper state of its electron was found by a search that began in PBEsol, and a hydrogen-like model with a calculated band mass of 0.26 free-electron masses binds it by roughly 0.03 eV.", "At a charge of +2, it has 4 O at 1.55 Å, where Ga had 4 O at 1.83 to 1.87 Å.", "No run was made at a negative charge, since the search stops where PBEsol shows no level of the defect's own for more electrons, so such a state isn't ruled out.", "The levels on the other site are only for information, and are from r²SCAN's energies in the first supercell, counted from HSE06's valence-band top. On Ga2 it costs 2.43 eV more in mid-gap, and has (+2/+1) at 3.27 eV; (+1/0) unsettled at 3.75 eV.", "O₂ is taken as no richer than at 1000 K and 1 bar, and all else is at 0 K. With the Fermi level less than 2.87 eV above the valence-band top its energy is below zero, so it would form until it had pushed the Fermi level back.", "The functionals r²SCAN and HSE06 agree that this defect can turn positive (a donor level), and that it is stable at a charge of +2, +1 and 0. A level counts here however deep it is, and needn't dope the crystal. Further charges may be stable in each. Of the levels that can be compared, (+2/+1) differs most: r²SCAN and HSE06 make it shallow by the same hydrogen-like model, and differ by under 1% of the gap. These results aren't independent: the hybrid starts from r²SCAN's structures and spins and tries no other charge, and r²SCAN takes HSE06's band edges. The defect wasn't calculated in DD-RSH-CAM.", "Across a series of dopants on Ga's site in this crystal, r²SCAN and HSE06 agree on the trend of the levels that both give as values. Among 8 dopants, 25 pairs of those levels have the same charges and lie at least 5% of the gap apart in some functional, and both put 25 of these pairs in the same order. That leaves out any level that one of them doesn't settle, on which they may agree less. On whether a dopant can turn positive, negative, both or neither anywhere in the gap, they agree for 9 of the 10 whose stable charges both give. DD-RSH-CAM has too few of those levels to be compared."]}, "run_times": {"this_property": ["Our DFT code, r²SCAN single point (10 atoms, 96 k-points): 14 s on 4 vCPUs (Intel Xeon).", "Our DFT code, HSE06 single point with band energies (10 atoms, 72 k-points, bands at 5 k-points): 32 s on 16 vCPUs (Intel Xeon).", "Our DFT code, r²SCAN single point with band energies (10 atoms, 200 k-points, bands at 4 k-points): 5 s on 4 vCPUs (Intel Xeon).", "Our DFT code, r²SCAN DFPT Γ-point phonons, permittivity and Born charges with their ground state (10 atoms, 96 k-points, further k-points of its own for the field's response): 20 s on 16 vCPUs (Intel Xeon).", "pydefect, finite-size charge corrections, 18 runs: 1 to 3 s each on 4 vCPUs (AMD EPYC), summing to 36 s.", "Its runs, timed or not, include those on the perfect crystal, and any on an element, but not those behind its hull of competing phases."]}}